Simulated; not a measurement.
{"formula": "SrS", "space_group": "Fm-3m", "property": "the optical frequencies, with the atoms that move in each", "method": {"name": "lattice dynamics at Γ, starting from the crystal as relaxed in r²SCAN+D3", "program": "our DFT code", "run_in": "r²SCAN+D3", "as_run": ["Our DFT code calculated the vibrations at Γ by perturbation theory in r²SCAN+D3, for the relaxed crystal."], "in_general": "The harmonic frequencies at the zone centre of the primitive cell are calculated in the ground state's own method and magnetic order, for a metal or an insulator. They leave out the longitudinal shift, anharmonicity and the rest of the zone, so they can't show that a crystal is stable. Against 15 or more crystals' measurements, r²SCAN's and HSE06's highest frequency was typically 2 or 3% off, more if soft. Our DFT code gives the force constants, or VASP the forces on displaced atoms, from which our own scripts take them. The scripts impose the crystal's symmetry and the acoustic sum rule, and find the modes."}, "notes": ["Our DFT code calculated the vibrations at Γ by perturbation theory in r²SCAN+D3, for the relaxed crystal."], "structure": {"cell": {"a": 6.01}, "sites": [["Sr", "4a", 0, 0, 0], ["S", "4b", 0.5, 0.5, 0.5]], "relaxed_in": "r²SCAN+D3", "starting_structure": "a measured one from the Crystallography Open Database"}, "values": {"lowest_optical_vibration_at_Γ_in_cm⁻¹": 191, "highest_vibration_at_Γ_without_the_longitudinal_shift_in_cm⁻¹": 191}, "notes_on_the_results": {"notes": ["Optical vibrations at Γ in cm⁻¹: 191 (×3). Its kinetic energy is 73% S and 27% Sr. In a polar crystal these are the transverse frequencies.", "Each element's frequency in cm⁻¹, if one of its atoms moved in every primitive cell, all in step, with the other atoms held, as a root mean square over sites and directions: Sr 99 and S 163. The root mean square of all the frequencies at Γ, with the three acoustic ones as zero, is 135 cm⁻¹."]}, "run_times": {"this_calculation": ["Our DFT code, r²SCAN+D3 DFPT Γ-point phonons with their ground state (2 atoms, 6×6×6 k-mesh): 4 s on 4 vCPUs (Intel Xeon)."]}}